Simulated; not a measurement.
{"series": "Loss of Cl from BClₙF₃₋ₙ as a radical, in the gas", "what_changes": "the number of Cl ligands, n", "about": "These values are gathered from the members' own records, and the series may have further members that aren't given here. A pair of members is compared in the methods that have both. The methods disagree on it if two put it in opposite orders, each by more than any stated margin, and it's otherwise too close to tell if one is within that margin. Signs are counted likewise. A percentage is null where the mean size is within the margin. Agreement between methods doesn't show that they're right.", "quantities": [{"quantity": "the reaction's enthalpy at 298 K, in kJ/mol", "methods_and_checks": ["Single points, in Gaussian bases, on PBE0-D3(BJ) structures, with shared vibrational and spin–orbit terms. CCSD(T) is in a triple-zeta basis, with MP2's correction to quadruple zeta. A member may never have been made. The check that follows covers only the members that are marked as within it. On 36 measured main-group bond enthalpies (nearly all to H, halogens or alkyls, and none of them to Ga or In), ωB97M-V is off by a mean of 10 kJ/mol (3.1%), and passes the marks that were set beforehand."], "members": [{"member": "BF2Cl", "ωB97M-V": 518.1, "PBE0-D3(BJ)": 503.2, "r²SCAN-D4": 499.5, "ωB97M(2)": 510.0, "CCSD(T)": 504.9}, {"member": "BFCl2", "ωB97M-V": 511.9, "PBE0-D3(BJ)": 497.1, "r²SCAN-D4": 491.7, "ωB97M(2)": 505.3, "CCSD(T)": 497.5}, {"member": "BCl3", "ωB97M-V": 503.8, "PBE0-D3(BJ)": 488.6, "r²SCAN-D4": 481.4, "ωB97M(2)": 497.6, "CCSD(T)": 488.1}], "agreement": {"margin": 4.0, "all methods": {"on_each_member's_sign": {"agree": 3, "disagree": 0}, "on_each_pair's_order": {"agree": 3, "disagree": 0}}, "PBE0-D3(BJ) against ωB97M-V": {"on_each_member's_sign": {"agree": 3, "disagree": 0}, "on_each_pair's_order": {"agree": 3, "disagree": 0}, "mean_difference": -15.0, "mean_absolute_difference_as_percent_of_the_mean_size": 2.9, "mean_absolute_difference_in_changes_between_members_as_percent_of_their_mean_size": 2.8}, "r²SCAN-D4 against ωB97M-V": {"on_each_member's_sign": {"agree": 3, "disagree": 0}, "on_each_pair's_order": {"agree": 3, "disagree": 0}, "mean_difference": -20.4, "mean_absolute_difference_as_percent_of_the_mean_size": 4.0, "mean_absolute_difference_in_changes_between_members_as_percent_of_their_mean_size": 26.6}, "ωB97M(2) against ωB97M-V": {"on_each_member's_sign": {"agree": 3, "disagree": 0}, "on_each_pair's_order": {"agree": 3, "disagree": 0}, "mean_difference": -6.97, "mean_absolute_difference_as_percent_of_the_mean_size": 1.4, "mean_absolute_difference_in_changes_between_members_as_percent_of_their_mean_size": 13.3}, "CCSD(T) against ωB97M-V": {"on_each_member's_sign": {"agree": 3, "disagree": 0}, "on_each_pair's_order": {"agree": 3, "disagree": 0}, "mean_difference": -14.4, "mean_absolute_difference_as_percent_of_the_mean_size": 2.8, "mean_absolute_difference_in_changes_between_members_as_percent_of_their_mean_size": 17.5}}}, {"quantity": "the length of the bond that breaks, in Å", "methods_and_checks": ["Relaxed in PBE0-D3(BJ), in the DFT code. On 33 measured gas-phase bond lengths, PBE0-D3(BJ) is off by a mean of 0.009 Å (0.5%), and passes the marks that were set beforehand."], "members": [{"member": "BF2Cl", "PBE0-D3(BJ)": 1.74}, {"member": "BFCl2", "PBE0-D3(BJ)": 1.739}, {"member": "BCl3", "PBE0-D3(BJ)": 1.737}]}]}